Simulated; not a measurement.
{"formula": "RbSrCrCl6", "space_group": "P-31c", "property": "refractive index and optical absorption", "method": {"name": "r²SCAN+U+rVV10 by independent particles, moved to HSE06's gap, without excitons, local fields, phonons or spin–orbit coupling", "program": "dft", "known_error": "We have no test on magnets, and in our tests on 54 other crystals with direct gaps over 1.2 eV, it missed the refractive index measured below the gap by 3% on average."}, "notes": ["In a magnet one shift for all transitions is crude, and those within an ion's own shell, which colour many such crystals, are missing.", "The onsets share the error of HSE06's gap. In our tests on 44 magnetic insulators of 3d metals, HSE06 missed the measured gap, mostly an edge of absorption, by 0.7 eV on average, and was usually too wide.", "Coordinates of k are in the reciprocal axes of the conventional cell.", "The remaining notes are on the crystal's structure and ground state.", "In our tests on five chlorides and bromides, the gap in r²SCAN with a U was up to 1.5 eV too narrow.", "r²SCAN+U+rVV10 can choose the wrong magnetic order, or give one to a crystal that really has none."], "caution": "The crystal's structure or ground state is in some doubt; see the notes after the results.", "values": {"refractive_index_at_long_wavelengths": 1.67, "electronic_permittivity": 2.79, "refractive_index_at_589_nm": 1.7, "refractive_index_at_589_nm_by_polarisation": {"across c": 1.71, "along c": 1.69}, "birefringence_at_long_wavelengths": 0.018, "birefringence_at_589_nm": 0.019, "abbe_number": 31, "onset_of_direct_absorption_at_1_per_μm_eV": 4.41, "onset_above_band_gap_eV": 0.05, "onset_of_direct_absorption_at_10_per_μm_eV": 5.0, "direct_absorption_at_589_nm_per_μm": 0, "efficiency_of_an_ideal_solar_cell_0.5_μm_thick_by_direct_absorption_percent": 0.0}, "structure": {"cell": {"a": 7.003, "c": 13.007}, "sites": [["Rb", "2b", 0, 0, 0], ["Sr", "2c", "1/3", "2/3", 0.25], ["Cr", "2d", "2/3", "1/3", 0.25], ["Cl", "12i", 0.0547, 0.398, 0.643]], "relaxed_in": "r²SCAN+U+rVV10 (U = 1 eV on Cr)", "starting_structure": "a calculated one from the Alexandria database"}, "ground_state": {"method": "r²SCAN+U+rVV10", "program": "dft", "energy_above_hull_meV_per_atom": 76, "magnetic_order": "ferromagnetic", "kind_of_order_is_decided_in_this_method": false}, "notes_on_the_results": {"notes": ["Every transition is moved up by 1.26 eV, which makes the least direct gap 4.38 eV, as in HSE06. That is also its band gap, to within 0.02 eV.", "The transition across r²SCAN+U+rVV10's least direct gap, at a point near k = (0.57, −0.18, 0.33), is forbidden or nearly so: its Kane energy 2|p|²/m is under 0.01 eV. The first transition at that point whose mean Kane energy is 1 eV or more lies 2.03 eV higher.", "The polarisations' onsets lie close together: their spread, from where one reaches 1 per μm to where all do, is 0.02 eV.", "Up to 11 eV, the mean ε₂, smoothed by 0.1 eV, has peaks of 2.0 at 5.1 eV, 6.1 at 6.6 eV and 2.6 at 8.2 eV.", "The remaining notes are on the crystal's structure and ground state.", "The magnetic order is undecided, since the lowest states are too close to rank with confidence. The spins lie 7.0 Å or more apart and hardly couple, so they would be paramagnetic at all but the lowest temperatures.", "The gap depends on the order: in r²SCAN+U+rVV10 and on the same k-points, another state, with opposed spins and no net moment, has a gap that is 0.05 eV wider."]}, "run_times": {"this_property": ["HSE06 single point with band energies (18 atoms, 12 k-points, bands at 4 k-points, spin-polarised): 82 s on 16 vCPUs (Intel Xeon).", "r²SCAN+U+rVV10 single point with independent-particle optics (18 atoms, 75 k-points, 195 bands, k·p interpolation between the k-points, spin-polarised): 45 s on 16 vCPUs (Intel Xeon).", "r²SCAN+U+rVV10 single point with independent-particle optics (18 atoms, 75 k-points, 1 k-point for the optics, 61 empty bands, spin-polarised): 37 s on 16 vCPUs (Intel Xeon).", "Together these used 44 vCPU-minutes."]}}